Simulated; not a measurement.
{"formula": "WIr", "space_group": "P4/mmm", "property": "optical response and colour of a metal", "method": {"name": "r²SCAN", "program": "dft", "known_error": "In our tests on 21 metals, its reflectance near 633 nm missed the measured one by 4 percentage points in the median, but by 19 to 28 in copper, TiN and AuAl₂, and in an earlier test by 38 in VN."}, "notes": ["The spectrum is that of independent particles, without local fields or spin–orbit coupling. The free electrons' damping isn't calculated, but taken as 0.1 eV. The transitions between bands are smeared by 0.1 eV, and their lifetimes, which would smooth peaks and dips, are left out.", "A reflectance is a flat surface's at normal incidence, and the colour is that of its mirror reflection in daylight. They and ε are means over polarisations. The film is free-standing and has that mean ε, and the sunlight is AM1.5G. The sphere is far smaller than the wavelength, and a value for a range is a mean over photon energy. The dip is the lowest clear local minimum from 390 to 750 nm, and its place is only rough.", "The lowest plasmon is taken as the first energy at which ε₁ rises through zero with an ε₂ under 2, or under 5 if that zero is sharp. The strongest peak of energy loss can lie far higher. Over 8 eV ε₁ often grazes zero, so the plasmon can be many eV wide, and another zero could have counted. Its energy hasn't been tested against measurement."], "structure": {"cell": {"a": 2.759, "c": 3.909}, "sites": [["W", "1a", 0, 0, 0], ["Ir", "1d", 0.5, 0.5, 0.5]], "relaxed_in": "r²SCAN", "starting_structure": "a calculated one from the Alexandria database"}, "values": {"unscreened_plasma_energy_of_free_electrons_eV": 7.35, "least_unscreened_plasma_energy_over_polarisations_eV": 6.76, "polarisation_of_plasmon_and_onset": "across c", "lowest_plasmon_eV": 9.22, "interband_onset_eV": null, "reflectance_percent": {"450 nm": 60, "550 nm": 55, "633 nm": 58, "650 nm": 58}, "permittivity_at_633_nm": {"ε1": 3.5, "ε2": 29}, "dip_in_reflectance": {"wavelength_nm": 560, "reflectance_percent": 54}, "interband_ε2": {"0.5 eV": 11, "0.75 eV": 14, "1 eV": 21, "1.25 eV": 25, "1.5 eV": 28, "2 eV": 27, "3 eV": 24, "5 eV": 16}, "colour_CIELAB": {"L*": 80, "a*": 2, "b*": -4, "C*": 4}, "sunlight_absorbed_by_an_opaque_piece_percent": 38, "daylight_through_a_10_nm_film_percent": 15, "width_of_hyperbolic_range_eV": 0.0, "absorption_of_a_small_sphere_in_water_um2_per_um3": {"400 to 700 nm": 8.6, "700 to 1350 nm": 4.6}, "mean_interband_ε2_from_800_to_2500_nm": 20}, "ground_state": {"method": "r²SCAN", "program": "dft", "energy_above_hull_meV_per_atom": 6, "magnetic_order": "none"}, "notes_on_the_results": {"notes": ["The free electrons' plasma energy is 7.35 eV (7.6 across c and 6.8 along c). The plasmon is given for light polarised across c, where the crystal conducts best. That polarisation's ε₁ first rises through zero at 1.34 eV, but with an ε₂ of 31 that is too damped to count as a plasmon. The lowest zero that is sharp, or has little loss, is the plasmon at 9.22 eV.", "Up to 8 eV, the mean ε₂ of the transitions between bands has local peaks of 31 at 1.8 eV and 34 at 2.5 eV. For light polarised across c, the ε₂ of the transitions between bands is already over 1 at 0.3 eV, the lowest energy that is looked at, so no onset is given. A clear window, in which it stays under 1 just above the plasmon, is looked for only where the plasmon lies under 5 eV.", "At 633 nm, by axis, ε is −0.34 + 32i across c and 11 + 23i along c. Depending on the polarisation, it reflects 61% across c and 51% along c, a contrast of 10 points.", "The absorption of a small sphere of it in water has no strong, clear peak between 0.5 and 5 eV, but rises to 35 μm² per μm³ by 5 eV. The sphere's plasmon needs ε₁ near −3.5 and a small ε₂.", "From 3.28 eV to 3.88 eV, ε₁ is negative for one polarisation and positive for another, and that is the widest of several such stretches. But to count as hyperbolic it has to be larger in size than ε₂ in both, and no such range is 0.05 eV wide. Within that stretch it comes nearest at 3.75 eV, where ε is −2.4 + 25i across c and 2.4 + 23i along c.", "The remaining notes are on the crystal's structure and ground state.", "The crystal lies 6 meV per atom above another structure of this formula, a measured one (COD 1523681) in space group Pmma."]}, "run_times": {"this_property": ["r²SCAN single point with independent-particle optics (2 atoms, 1,936 k-points, 968-point k-mesh for the optics, 37 bands, k·p interpolation between the k-points): 26 s on 4 vCPUs (AMD EPYC)."]}}